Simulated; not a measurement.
{"formula": "ZrIrSi", "space_group": "Pnma", "property": "electron–phonon coupling and superconductivity", "method": {"name": "Harmonic phonons and their coupling to the electrons by linear response in r²SCAN, without spin–orbit coupling, and then the isotropic Eliashberg equations, with an assumed μ* of 0.13, the conventional value (arXiv:cond-mat/9604124), which we take at the phonons' root mean square energy", "program": "dft", "known_error": "In our tests on 39 superconductors it gave 0.3 to 5.5 times the measured transition temperature, and typically 1.3 times, on 20 its λ was typically 1.5 times the value inferred from experiment, and a few metals that hardly superconduct, or don't, got transitions of up to 12 K."}, "notes": ["The mesh of phonons stands for a supercell 12 Å wide. The electrons' smearing of 0.4 eV, with which the phonons were calculated, can hide a weak charge-density wave. For the sums over the Fermi surface, the phonons and their coupling were interpolated onto a much denser mesh.", "Spin–orbit coupling is left out, which may matter with Ir.", "Our own script gets the gap at 0 K, which is Δ and not 2Δ, from the isotropic transition by Mitrović's fit, the coherence length from that gap, and the penetration depth from λ and the plasma energy, as means over directions for a crystal without defects."], "structure": {"cell": {"a": 6.565, "b": 3.964, "c": 7.395}, "sites": [["Zr", "4c", 0.0169, 0.25, 0.1825], ["Ir", "4c", 0.1511, 0.25, 0.566], ["Si", "4c", 0.2795, 0.25, 0.8826]], "relaxed_in": "r²SCAN", "starting_structure": "a calculated one from the Materials Project"}, "values": {"electron_phonon_coupling_lambda": 0.69, "lambda_by_the_element_that_moves": {"Zr": 0.23, "Ir": 0.34, "Si": 0.12}, "three_lowest_branches_share_of_lambda_percent": 22, "most_strongly_coupled_share_of_the_zone_that_gives_half_of_lambda_percent": 45, "superconducting_temperature_K": 4.6, "superconducting_temperature_at_other_mu_star_K": {"0.10": 6.2, "0.16": 3.2}, "superconducting_temperature_anisotropic_K": 4.8, "superconducting_temperature_by_mcmillans_formula_K": 5.0, "superconducting_temperature_by_allen_and_dynes_formula_K": 5.2, "superconducting_gap_meV": 0.71, "gap_spread_percent": 28, "london_penetration_depth_nm": 88, "coherence_length_nm": 53, "sommerfeld_coefficient_with_phonon_enhancement_mJ_per_K2_per_mol_of_formula_units": 6.7, "states_of_both_spins_at_fermi_level_per_eV_per_atom": 0.56, "plasma_energy_eV": 2.9, "root_mean_square_fermi_speed_1e6_m_per_s": 0.31, "coupling_weighted_logarithmic_mean_phonon_energy_meV": 17, "coupling_weighted_root_mean_square_phonon_energy_meV": 22, "lambda_times_mean_square_phonon_energy_meV2": 330, "phonon_energy_below_which_half_of_lambda_lies_meV": 15, "highest_phonon_energy_meV": 52}, "measured": ["The measured superconducting critical temperature is 1.7 K, from the electrical resistivity, on a polycrystal (Panda et al., arXiv:1903.08581, 2019).", "Measured: superconducting temperature 2.04 K (C37 (Co2Si type))."], "ground_state": {"method": "r²SCAN", "program": "dft", "energy_above_hull_meV_per_atom": 0, "magnetic_order": "none"}, "notes_on_the_results": {"notes": ["The anisotropic transition temperature is from equations that let the gap vary over the Fermi surface, and follow the density of states away from the Fermi level. At a quarter of that temperature, the middle 90% of the states at the Fermi level have gaps of 0.66 to 0.87 meV, a spread of 28% of their mean.", "With an eighth of the points on the mesh for the Fermi surface, λ comes out within 1%, and the transition within 0.1 K. The full mesh's density of states is within 3% of the converged one. The phonons' own mesh wasn't refined. At q = (0, 0, 0.5), q = (0, 0.5, 0), q = (0, 0.5, 0.5), q = (0.5, 0, 0.5), q = (0.5, 0.5, 0) and q = (0.5, 0.5, 0.5) in the reciprocal axes of the cell that is given, where a distortion would double the primitive cell, the phonons are merely interpolated, so an instability there could be missed."]}, "run_times": {"this_property": ["r²SCAN single point, 2 runs (12 atoms): 6 s (54 k-points) and 30 s (450 k-points) on 4 vCPUs (Intel Xeon).", "r²SCAN relaxation (12 atoms, 224 k-points, 5 steps): 35 s on 4 vCPUs (Intel Xeon 6975P-C).", "r²SCAN DFPT electron–phonon coupling with its ground state, Boltzmann resistivity and Eliashberg equations (12 atoms, 324 k-points, 12-point q-mesh, 6,144-point fine k- and q-mesh): 18 min on 60 vCPUs (AMD EPYC).", "Together these used 18 vCPU-hours."]}}